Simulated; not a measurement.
{"formula": "BaCa2Mg", "space_group": "P4mm", "property": "orbital make-up of the electronic states", "method": {"name": "r²SCAN, with Löwdin's projections of the states", "program": "our DFT code", "known_error": "In our tests on 61 crystals, our DFT code and VASP agreed within 0.05 eV on a centre and 1 point on a share nine times in ten, but another choice of orbitals often changes a share by 10 to 60% of itself, and typically moves a centre by 0.1 eV, or by 0.3 for an early metal's d and 0.7 for a metal's p."}, "notes": ["Our DFT code projects the states on free atoms' orbitals, made orthogonal by Löwdin's method, and our own script averages over energy, so counts and shares are approximate.", "A shell's centre is the mean energy of the middle 80% of its filled states, over all its element's atoms, and its marks are the means around their 10% and 90% points. Its count includes its share of the bonds, so a formally empty shell has one too.", "Energies are from the Fermi level, and states are counted down to −17 eV. A shell may have gaps between its marks, so its centre is a mean and needn't be a level. Weight in a distant band can pull a mark far out, and the centre too.", "Densities of states are of both spins, and are converged to about 5%, except beside narrow peaks and in dips. Those at the Fermi level are averaged over about 0.1 eV, so beside a steep edge they take in its tail.", "The rest of the states lies in shells that aren't named, such as most elements' outer s, or in no orbital, as between the atoms. Most metals' empty p shells aren't projected on, so their neighbours' counts and shares take in part of that weight.", "The empty d shells of Ba and Ca are projected on for the shares, and not for the counts.", "The d shells of Ba and Ca are wide enough to take in part of the neighbours' states, so their weight at the Fermi level can be too high.", "These states are calculated without spin–orbit coupling, which would split Ba 5p."], "values": {"filled_shells": {"Ba 5p": {"electrons_per_atom": 6.0, "centre_eV": -14.41, "lower_mark_eV": -14.6, "upper_mark_eV": -14.3}}, "states_at_the_fermi_level_per_eV_per_atom": 0.92, "mean_states_per_eV_per_atom_in_ranges_from_the_fermi_level": {"−1.5 to 0 eV": 0.75, "−0.3 to 0 eV": 1.04, "0 to 0.3 eV": 1.08, "0 to 1.5 eV": 1.27}, "shares_at_the_fermi_level_percent": {"Ca 3d": 36, "Ba 5d": 32, "the rest": 32}, "states_at_the_fermi_level_per_eV_per_atom_of_its_element": {"Ba 5d": 1.19, "Ca 3d": 0.66}}, "structure": {"cell": {"a": 4.251, "c": 9.398}, "sites": [["Ba", "1a", 0, 0, 0], ["Ca", "1a", 0, 0, 0.4225], ["Ca", "1b", 0.5, 0.5, 0.676], ["Mg", "1b", 0.5, 0.5, 0.248]], "relaxed_in": "r²SCAN", "starting_structure": "a calculated one from the Alexandria database"}, "ground_state": {"method": "r²SCAN", "program": "our DFT code", "energy_above_hull_meV_per_atom": 31, "magnetic_order": "none"}, "notes_on_the_results": {"notes": ["Within 1.5 eV of the Fermi level the density of states, per eV and atom and averaged over about 0.1 eV, is highest (1.52) at +0.60 eV. Within 1.5 eV of the Fermi level it is lowest (0.34) at the lower end of that range."]}, "run_times": {"this_property": ["Our DFT code, r²SCAN single point with density of states, 2 runs (4 atoms, 256 k-points, 1,792-point k-mesh for the density of states): 26 to 38 s each on 4 vCPUs (AMD EPYC).", "Of these, the runs added for the analysis of the shells (methods run: r²SCAN) used 2.5 vCPU-minutes.", "Of these, the runs added for the analysis of the Fermi level (methods run: r²SCAN) used 1.7 vCPU-minutes.", "A calculation may also rest on runs that weren't added for it."]}}